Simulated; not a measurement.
{"formula": "MgPd9Bi2", "space_group": "P4/mmm", "property": "electric field gradients and quadrupole couplings", "method": {"name": "r²SCAN", "program": "our DFT code", "known_error": "In our tests on 74 crystals, 83 quadrupole couplings of various elements lay typically 10% from the measured ones, and within 25% four times in five, though small ones can be far off."}, "notes": ["The gradients are for atoms at rest. Vzz is the tensor's principal value of largest size. A coupling is the size of eQVzz/h, for the isotope's tabulated quadrupole moment Q (Stone, IAEA, INDC(NDS)-0833, 2021, and for Bi arXiv:2503.19488). A site's number counts its element's sites in the structure's order. The gradients are calculated with harder PAW data than usual, which can change the gradients at elements other than Bi by about a tenth.", "Spin–orbit coupling is left out, which can move the gradients at and beside Bi. In our tests it moved some heavy elements' by next to nothing, and Bi's in Bi₂Se₃ by over half."], "caution": "Some of these results are doubtful; see the notes after them.", "structure": {"cell": {"a": 4.046, "c": 12.112}, "sites": [["Mg", "1a", 0, 0, 0], ["Pd", "1c", 0.5, 0.5, 0], ["Pd", "2e", 0, 0.5, 0.5], ["Pd", "2h", 0.5, 0.5, 0.3343], ["Pd", "4i", 0, 0.5, 0.1584], ["Bi", "2g", 0, 0, 0.322]], "relaxed_in": "r²SCAN", "starting_structure": "a calculated one from the Alexandria database"}, "values": {"sites": {"Mg": {"Vzz_1e21_V_per_m2": 0.21, "asymmetry": 0.0, "isotope": "25Mg", "quadrupole_coupling_size_MHz": 0.998, "highest_NQR_line_MHz": 0.299}, "Pd1": {"Vzz_1e21_V_per_m2": -4.13, "asymmetry": 0.0, "isotope": "105Pd", "quadrupole_coupling_size_MHz": 65.9, "highest_NQR_line_MHz": 19.8}, "Pd2": {"Vzz_1e21_V_per_m2": -8.61, "asymmetry": 0.07, "isotope": "105Pd", "quadrupole_coupling_size_MHz": 137, "highest_NQR_line_MHz": 41.2}, "Pd3": {"Vzz_1e21_V_per_m2": -9.46, "asymmetry": 0.0, "isotope": "105Pd", "quadrupole_coupling_size_MHz": 151, "highest_NQR_line_MHz": 45.3}, "Pd4": {"Vzz_1e21_V_per_m2": -7.07, "asymmetry": 0.2, "isotope": "105Pd", "quadrupole_coupling_size_MHz": 113, "highest_NQR_line_MHz": 33.6}, "Bi": {"Vzz_1e21_V_per_m2": 3.58, "asymmetry": 0.0, "Vzz_axis": "along c", "isotope": "209Bi", "quadrupole_coupling_size_MHz": 36.5, "highest_NQR_line_MHz": 6.08}}}, "ground_state": {"method": "r²SCAN", "program": "our DFT code", "energy_above_hull_meV_per_atom": 0, "magnetic_order": "none"}, "notes_on_the_results": {"notes": ["At Bi, a coarser mesh of k-points changes the gradient by 8%.", "By Löwdin's projections, Bi's p orbital along the axis of Vzz holds 0.99 electrons, and the two across it 0.99 each on average. These counts move charge from anions to cations, so they compare only between sites with like neighbours, and to about 0.03 electron. In our tests an imbalance of under 0.2 electron followed the gradient poorly.", "The gradient at Pd1, Pd2, Pd3 and Pd4 is what is left of large parts that cancel. In our repeats of gradients over 0.3 × 10²¹ V/m² that passed our other checks, our DFT code's and VASP's sizes differed by over a quarter at 3 of 36 sites of Pd and 12 of 55 of Pt.", "At Mg, Pd1, Pd2, Pd3 and Pd4, a coarser mesh of k-points may change the gradient by up to a quarter, or by 0.04 × 10²¹ V/m² where it is small."]}, "run_times": {"this_property": ["Our DFT code, r²SCAN single point with electric field gradients (12 atoms, 968 k-points, 800 eV cutoff): 30 s on 16 vCPUs (AMD EPYC).", "Our DFT code, r²SCAN single point with electric field gradients (12 atoms, 432 k-points, 800 eV cutoff): 55 s on 4 vCPUs (AMD EPYC).", "Our DFT code, r²SCAN single point (12 atoms, 432 k-points): 37 s on 4 vCPUs (AMD EPYC).", "Together these used 14 vCPU-minutes."]}}